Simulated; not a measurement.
{"formula": "ScAgZnIn", "space_group": "F-43m", "property": "orbital make-up of the electronic states", "method": {"name": "r²SCAN, with Löwdin's projections of the states", "program": "our DFT code", "known_error": "In our tests on 61 crystals, our DFT code and VASP agreed within 0.05 eV on a centre and 1 point on a share nine times in ten, but another choice of orbitals often changes a share by 10 to 60% of itself, and typically moves a centre by 0.1 eV, or by 0.3 for an early metal's d and 0.7 for a metal's p."}, "notes": ["Our DFT code projects the states on free atoms' orbitals, made orthogonal by Löwdin's method, and our own script averages over energy, so counts and shares are approximate.", "A shell's centre is the mean energy of the middle 80% of its filled states, over all its element's atoms, and its marks are the means around their 10% and 90% points. Its count includes its share of the bonds, so a formally empty shell has one too.", "In our tests against measurement (in arXiv:1505.05245 and arXiv:2007.11150), r²SCAN put the d states of Zn and Cd 1.6 to 3.2 eV too high.", "Energies are from the Fermi level, and states are counted down to −12 eV, or −17 for Sc 3d, Zn 3d, In 5s and In 5p. A shell may have gaps between its marks, so its centre is a mean and needn't be a level. Weight in a distant band can pull a mark far out, and the centre too.", "Densities of states are of both spins, and are converged to about 5%, except beside narrow peaks and in dips. Those at the Fermi level are averaged over about 0.1 eV, so beside a steep edge they take in its tail.", "The rest of the states lies in shells that aren't named, such as most elements' outer s, or in no orbital, as between the atoms. Most metals' empty p shells aren't projected on, so their neighbours' counts and shares take in part of that weight.", "The d shell of Sc is wide enough to take in part of the neighbours' states, so its weight in the filled states and at the Fermi level can be too high.", "These states are calculated without spin–orbit coupling, which would split In 5p."], "structure": {"cell": {"a": 6.668}, "sites": [["Sc", "4a", 0, 0, 0], ["Ag", "4c", 0.25, 0.25, 0.25], ["Zn", "4d", 0.75, 0.75, 0.75], ["In", "4b", 0.5, 0.5, 0.5]], "relaxed_in": "r²SCAN", "starting_structure": "a calculated one from the Alexandria database"}, "values": {"filled_shells": {"Sc 3d": {"electrons_per_atom": 2.1, "centre_eV": -2.17, "lower_mark_eV": -6.3, "upper_mark_eV": -0.4}, "Ag 4d": {"electrons_per_atom": 9.7, "centre_eV": -5.84, "lower_mark_eV": -6.5, "upper_mark_eV": -5.0}, "Zn 3d": {"electrons_per_atom": 10.0, "centre_eV": -8.0, "lower_mark_eV": -8.2, "upper_mark_eV": -7.8}, "In 5s": {"electrons_per_atom": 1.3, "centre_eV": -6.76, "lower_mark_eV": -8.9, "upper_mark_eV": -2.8}, "In 5p": {"electrons_per_atom": 3.1, "centre_eV": -3.37, "lower_mark_eV": -6.9, "upper_mark_eV": -1.1}}, "states_at_the_fermi_level_per_eV_per_atom": 0.31, "mean_states_per_eV_per_atom_in_ranges_from_the_fermi_level": {"−1.5 to 0 eV": 0.33, "−0.3 to 0 eV": 0.27, "0 to 0.3 eV": 0.41, "0 to 1.5 eV": 0.81}, "shares_at_the_fermi_level_percent": {"Sc 3d": 56, "In 5p": 15, "Ag 4d": 3, "In 5s": 1, "Zn 3d": 1, "the rest": 25}, "states_at_the_fermi_level_per_eV_per_atom_of_its_element": {"Sc 3d": 0.7, "Ag 4d": 0.034, "Zn 3d": 0.007, "In 5s": 0.017, "In 5p": 0.19}}, "ground_state": {"method": "r²SCAN", "program": "our DFT code", "energy_above_hull_meV_per_atom": 53, "magnetic_order": "none"}, "notes_on_the_results": {"notes": ["Within 1.5 eV of the Fermi level the density of states, per eV and atom and averaged over about 0.1 eV, is highest (2.56) at +1.30 eV. It stays above half of that from +1.18 to +1.43 eV. Within 1.5 eV of the Fermi level it is lowest (0.21) at +0.60 eV."]}, "run_times": {"this_property": ["Our DFT code, r²SCAN single point with density of states (4 atoms, 9×9×9 k-mesh, 17×17×17 k-mesh for the density of states): 17 s on 4 vCPUs (AMD EPYC)."]}}